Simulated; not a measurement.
{"formula": "Hf2Ti4Sn3N3", "space_group": "C2/c", "property": "Bader charges", "method": {"name": "r²SCAN, with Bader's analysis of the density", "program": "our DFT code", "known_error": "In our tests on over 100 crystals, our DFT code's and VASP's mean charges of an element differed by 0.01 e in the median, and by about 0.3 e at most, in perchlorates, where our DFT code's match a calculation with all the electrons."}, "notes": ["A Bader charge is not an oxidation state: in a salt it's usually smaller, and in an alloy it also counts how the atoms share the space.", "Our own script averages the atoms' charges, and gives any maximum of the density on a bond between two like atoms of a non-metal or metalloid to those atoms.", "Electrons between the atoms, as in an electride, count as an atom's unless the density has a maximum there.", "The values leave out spin–orbit coupling."], "structure": {"cell": {"a": 9.518, "b": 5.498, "c": 14.243, "beta": 102.86}, "sites": [["Hf", "8f", 0.0552, 0.0843, 0.9125], ["Ti", "8f", 0.1102, 0.4195, 0.0802], ["Ti", "8f", 0.2217, 0.4154, 0.4196], ["Sn", "4e", 0, 0.5638, 0.25], ["Sn", "8f", 0.1764, 0.0931, 0.2497], ["N", "4c", 0.25, 0.25, 0], ["N", "8f", 0.0834, 0.2501, 0.5001]], "relaxed_in": "r²SCAN", "starting_structure": "a calculated one from the Open Quantum Materials Database"}, "values": {"mean_charges_e": {"Hf": 1.63, "Ti": 1.4, "Sn": -0.97, "N": -1.98}, "mean_basin_volumes_Å3": {"Hf": 13.5, "Ti": 10.3, "Sn": 25.5, "N": 12.2}}, "ground_state": {"method": "r²SCAN", "program": "our DFT code", "energy_above_hull_meV_per_atom": 50, "magnetic_order": "none"}, "run_times": {"this_property": ["Our DFT code, r²SCAN single point with Bader charges (24 atoms, 243 k-points): 25 s on 16 vCPUs (AMD EPYC)."]}}